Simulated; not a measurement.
{"property": "core-level binding energies and their shifts (XPS)", "surface": "bare Mo(110)", "species": "HCHO (formaldehyde), adsorbed whole. Its O is bonded to 2 Mo of the surface; its C is bonded to 2 Mo of the surface; 1 of its H is bonded to 1 Mo of the surface.", "structure_from": "r²SCAN+rVV10 in our DFT code relaxed it, after a search with a learned potential. It's the lowest structure found in which the adsorbate stays whole, and its reactions, which may lead lower, weren't searched for. In that functional it lies at -2.68 eV from the clean slab and the free adsorbate.", "series": ["Core levels after adsorption of aldehydes and ketones on bare Mo(110), changing the groups on the carbonyl", "Core levels after adsorption of HCHO on the close-packed faces of bare metals, changing the metal", "Core levels after adsorption of HCHO on the metals, nitrides and oxides that meet in selective deposition, changing the surface"], "slab": "The slab was cut from the bulk crystal, with 4 atomic layers. The lowest 2 are held at the bulk's places. Here its cell has 64 Mo, C, O and 2 H in all, on 1.12 nm², which makes 0.89 of the added species per nm².", "definition": "A binding energy is the energy that takes one electron out of that atom's core shell, with the other electrons relaxed and the nuclei held, as in the main line of an X-ray photoelectron spectrum (XPS). It counts from the Fermi level. For a shift from a gas, the clean face's work function is added. A shift is this line less the other, so that a positive one is a higher binding energy. Its initial-state part is the change in the depth of the shell's Kohn–Sham level without a hole, and its final-state part is the rest, which is negative where the hole is better screened. Satellites, multiplets and vibrations are left out.", "method": "Plane-wave PAW DFT in VASP 6.6.1, in r²SCAN, RPBE and PBEsol, all on that one structure, with a cutoff of 450 eV, real-space projectors, Gaussian smearing of 0.15 eV, a Γ-centred 3×3 mesh, and the Coulomb kernel cut off across the vacuum. The PAW files are Mo_sv, C, O and H. Each energy is the difference of two self-consistent total energies, with and without the hole (ΔSCF). The hole is spherical and has no spin, and the rest of the core is frozen. The runs have no spin. The electron goes to the Fermi level. Our own classical correction, for a charge and its mirror image with the calculated dipole, takes out the repulsion of the hole's periodic images. Charges are Bader's, from critic2, and count the hole's own. They're only a rough guide to a shift, since a hole makes its atom's basin swell, and the border between two atoms of one element moves easily. So a species' gain of Bader electrons overstates what the hole draws from the slab, most of all where its atom is bonded to the surface. A bond here is a distance within about 0.4 Å of the sum of two covalent radii.", "scale": "The calculation gives only differences, so each functional is made to match one measured line of each element, which no shift depends on: O 1s at 539.9 eV in H2O gas (as given by Ozaki et al., 2016); C 1s at 290.84 eV in CH4 gas (as given by Wang and Chong, 2025); Mo 3d5/2 at 227.9 eV from the Fermi level in molybdenum (as given by the X-Ray Data Booklet).", "known_errors": "Our lab check was on faces of metals, clean and with atoms or small molecules. r²SCAN missed 19 measured shifts of the substrate's own top atoms by 0.07 eV on average, or 20% of their mean size (RPBE by 0.06 eV and PBEsol by 0.06 eV), and by 0.1 at most, and had the right sign in 15 of the 15 of 0.2 eV or more. It missed 34 binding energies by 0.20 eV on average, or 0.05% (RPBE by 0.26 eV and PBEsol by 0.27 eV), and by 0.7 at most. In a change of those from one species or surface to another it missed by 0.29 eV, or 23% of the changes' mean size. That met our own marks. On the molecules by which we chose the PAW files, r²SCAN's shifts differed on average from those of all-electron PySCF, whose whole core relaxes, by 0.03 eV for O (2%; 8 molecules; 0.05 eV in the final-state part alone), 0.05 eV for C (1%; 10 molecules; 0.03 eV in the final-state part alone) and 0.17 eV for Mo (3%; 4 molecules; 0.04 eV in the final-state part alone). In tests on Al, Cu or Ru, a line moved by 0.02 eV on average and 0.07 at most with the holes twice as far apart, at the same coverage (6 holes, in PBEsol); by 0.01 eV on average and 0.02 at most with a finer k-mesh (6 holes, in PBEsol); by 0.04 eV on average and 0.14 at most with a cutoff of 600 eV and exact projectors (6 holes, in r²SCAN). At the top of a tall species the holes' distance moved one by 0.11 eV. No thicker slab of a metal was tested. No shift of a surface species from a free molecule was checked against measurements, and such a one also has the error of the face's vacuum level. The lines are for this coverage, and include the field of the species in the other cells. In three PBEsol tests outside metals, a quarter of the coverage moved a line by 0.14 to 0.37 eV, or 14 to 27% of the species' change to the vacuum level. A line also depends on its structure: bonds 0.02 Å shorter moved one molecule's Hf 4f by 0.22 eV.", "substrate": {"about": "Its own lines are of a hole in a supercell of 64 atoms of the bulk crystal, at the slab's calculated lattice. The scales' crystals have lattices of their own, so even a pure metal's line can differ a little from the one that sets its scale.", "binding_energy_eV": {"Mo 3d5/2": {"r²SCAN": 227.9, "RPBE": 227.9, "PBEsol": 227.9}}, "clean_face's_work_function_eV": {"r²SCAN": 4.63, "RPBE": 4.45, "PBEsol": 4.74}, "work_function_with_the_species_in_r²SCAN_eV": 4.44}, "lines": [{"line": "O 1s", "atom": "O1", "which_is": "O in HCHO, bonded to C, and to 2 Mo of the surface", "atoms_like_it_with_itself": 1, "bond_lengths_ang": {"C": [1.43], "surface Mo": [2.07, 2.2]}, "height_over_the_clean_face's_outermost_heavy_atom_ang": 1.7, "binding_energy_eV": {"r²SCAN": 531.21, "RPBE": 531.26, "PBEsol": 531.43}, "shifts": [{"from": "free HCHO's O bonded to C", "eV": {"r²SCAN": -3.61, "RPBE": -3.76, "PBEsol": -3.44}, "initial-state_part_in_r²SCAN_eV": 1.04, "final-state_part_in_r²SCAN_eV": -4.65}], "in_r²SCAN": {"bader_charge_without_and_with_the_hole_e": [-1.11, -0.74], "species'_gain_of_bader_electrons_with_the_hole": 0.64, "correction_for_the_hole's_images_already_included_eV": 0.0}}, {"line": "C 1s", "atom": "C2", "which_is": "C in HCHO, bonded to 2 H and O, and to 2 Mo of the surface", "atoms_like_it_with_itself": 1, "bond_lengths_ang": {"H": [1.1, 1.14], "O": [1.43], "surface Mo": [2.27, 2.45]}, "height_over_the_clean_face's_outermost_heavy_atom_ang": 1.7, "binding_energy_eV": {"r²SCAN": 285.25, "RPBE": 285.28, "PBEsol": 285.37}, "shifts": [{"from": "free HCHO's C bonded to 2 H and O", "eV": {"r²SCAN": -4.76, "RPBE": -4.74, "PBEsol": -4.47}, "initial-state_part_in_r²SCAN_eV": -0.13, "final-state_part_in_r²SCAN_eV": -4.63}], "in_r²SCAN": {"bader_charge_without_and_with_the_hole_e": [0.03, -0.73], "species'_gain_of_bader_electrons_with_the_hole": 0.68, "correction_for_the_hole's_images_already_included_eV": 0.0}}, {"line": "Mo 3d5/2", "atom": "Mo3", "which_is": "surface Mo bonded to H and 10 Mo, and to C of the species", "atoms_like_it_with_itself": 1, "bond_lengths_ang": {"H": [2.08], "Mo": "2.64 to 3.27", "species C": [2.27]}, "height_over_the_clean_face's_outermost_heavy_atom_ang": 0.0, "binding_energy_eV": {"r²SCAN": 227.74, "RPBE": 227.72, "PBEsol": 227.72}, "shifts": [{"from": "the substrate's own line", "eV": {"r²SCAN": -0.15, "RPBE": -0.17, "PBEsol": -0.17}, "initial-state_part_in_r²SCAN_eV": -0.02, "final-state_part_in_r²SCAN_eV": -0.13}], "in_r²SCAN": {"bader_charge_without_and_with_the_hole_e": [0.14, -0.3], "correction_for_the_hole's_images_already_included_eV": 0.0}}, {"line": "Mo 3d5/2", "atom": "Mo4", "which_is": "surface Mo bonded to 10 Mo, and to C of the species", "atoms_like_it_with_itself": 1, "bond_lengths_ang": {"Mo": "2.68 to 3.16", "species C": [2.45]}, "height_over_the_clean_face's_outermost_heavy_atom_ang": 0.1, "binding_energy_eV": {"r²SCAN": 227.78, "RPBE": 227.76, "PBEsol": 227.76}, "shifts": [{"from": "the substrate's own line", "eV": {"r²SCAN": -0.12, "RPBE": -0.14, "PBEsol": -0.14}, "initial-state_part_in_r²SCAN_eV": 0.0, "final-state_part_in_r²SCAN_eV": -0.12}], "in_r²SCAN": {"bader_charge_without_and_with_the_hole_e": [0.15, -0.29], "correction_for_the_hole's_images_already_included_eV": 0.0}}, {"line": "Mo 3d5/2", "atom": "Mo5", "which_is": "surface Mo bonded to 10 Mo, and to O of the species", "atoms_like_it_with_itself": 2, "bond_lengths_ang": {"Mo": "2.67 to 3.18", "species O": [2.2]}, "height_over_the_clean_face's_outermost_heavy_atom_ang": 0.1, "binding_energy_eV": {"r²SCAN": 227.86, "RPBE": 227.84, "PBEsol": 227.85}, "shifts": [{"from": "the substrate's own line", "eV": {"r²SCAN": -0.03, "RPBE": -0.06, "PBEsol": -0.05}, "initial-state_part_in_r²SCAN_eV": 0.12, "final-state_part_in_r²SCAN_eV": -0.15}], "in_r²SCAN": {"bader_charge_without_and_with_the_hole_e": [0.23, -0.2], "range_of_the_like_atoms'_initial-state_shifts_from_this_one_eV": [0.0, 0.12], "correction_for_the_hole's_images_already_included_eV": 0.0}}], "agreement_of_the_functionals": {"shifts_whose_sign_they_agree_on": 4, "shifts_whose_sign_they_disagree_on": 0, "other_shifts_within_0.1_eV_of_zero_in_one_or_more": 1, "their_mean_span": "0.13 eV, or 8% of the shifts' mean size"}, "clean_face's_top_atoms'_binding_energies_in_r²SCAN_eV": ["Mo bonded to 10 Mo, 0.0 Å deep: 227.71", "Mo bonded to 14 Mo, 2.1 Å deep: 228.03"], "structure": {"about": "In Å, with z along the outward normal. The atoms with lines are numbered, and the rest of the species and the slab's nearest atoms follow.", "cell_ang": [[10.891, 0.0, 0.0], [-3.63, 10.268, 0.0], [0.0, 0.0, 20.0]], "atoms": ["O1 0.00 0.00 0.00", "C2 -1.43 0.00 0.08", "Mo3 -1.96 -1.37 -1.66", "Mo4 -2.74 1.22 -1.58", "Mo5 0.87 -1.29 -1.56", "H -1.78 0.63 0.90", "H -1.76 -1.05 0.38", "Mo -0.06 1.30 -1.61", "Mo -2.81 -2.63 -3.82", "Mo 3.53 -1.29 -1.66", "Mo -4.63 -1.31 -1.67", "Mo 1.73 -0.02 -3.77", "Mo -0.97 -0.03 -3.78", "Mo 1.72 -3.85 -1.65", "Mo -3.69 -0.03 -3.79", "Mo -1.88 2.54 -3.79", "Mo -0.97 -3.89 -1.65", "Mo -0.07 -2.59 -3.77", "Mo -5.47 1.23 -1.66", "Mo -3.68 3.80 -1.66", "Mo -3.70 -3.90 -1.67", "Mo 2.64 -2.59 -3.79", "Mo -0.98 3.82 -1.65", "Mo 2.70 1.27 -1.68", "Mo -4.59 2.53 -3.78"]}, "run_times": ["the ground state of a slab in VASP, in PBEsol and then RPBE and then r²SCAN (68 atoms): 2,015 s on 16 vCPUs (AMD EPYC).", "a core hole of a slab in VASP, in PBEsol and then RPBE and then r²SCAN, 5 runs (68 atoms): 2,123 to 4,925 s each on 16 vCPUs (AMD EPYC, Intel Xeon)."]}